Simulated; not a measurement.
{"formula": "Ca2NiRhGa", "space_group": "Imm2", "property": "plasma frequency and Fermi velocity", "method": {"name": "r²SCAN", "program": "The DFT code and BoltzTraP2 26.3.1", "known_error": "In our tests on 28 metals, its plasma frequencies missed the measured ones by 13% in the median and were mostly too high, most of all in the magnets Fe and FeSn, at 1.7 and 2.6 times the measured."}, "notes": ["BoltzTraP2 interpolated the bands from 331 irreducible k-points. The sums over the Fermi surface are at 300 K, without spin–orbit coupling. The plasma frequency is Drude's, unscreened. All electrons are taken to have one mean free path λ, which isn't calculated. Correlations that make electrons heavier are left out."], "structure": {"cell": {"a": 4.039, "b": 8.84, "c": 5.524}, "sites": [["Ca", "4d", 0, 0.3021, 0], ["Ni", "2a", 0, 0, 0.2524], ["Rh", "2a", 0, 0, 0.7404], ["Ga", "2b", 0, 0.5, 0.5045]], "relaxed_in": "r²SCAN", "starting_structure": "a calculated one from the Open Quantum Materials Database"}, "values": {"plasma_frequency_eV": 4.65, "rms_fermi_velocity_1e5_m_per_s": 5.77, "resistivity_times_mean_free_path_1e-16_ohm_m2": 13.9, "lowest_plasma_frequency_eV": 3.6, "highest_plasma_frequency_eV": 5.9, "resistivity_times_mean_free_path_along_best_axis_1e-16_ohm_m2": 9.39, "resistivity_times_mean_free_path_along_worst_axis_1e-16_ohm_m2": 19.8}, "ground_state": {"method": "r²SCAN", "program": "dft", "energy_above_hull_meV_per_atom": 3, "magnetic_order": "none"}, "notes_on_the_results": {"notes": ["The plasma frequency is 5.90 eV along a, 4.13 along c and 3.60 along b, with a root mean square of 4.65. On their own k-mesh, these sums have 0.49 states per eV and atom at the Fermi level.", "The resistivity times λ is 9.39 × 10⁻¹⁶ Ω m² along a, 16.8 along c and 19.8 along b, with a harmonic mean of 13.9."]}, "run_times": {"this_property": ["r²SCAN single point with band energies, 3 runs (5 atoms, 480 k-points): from 26 s (bands at 130 k-points) to 40 s (bands at 331 k-points) on 4 vCPUs (AMD EPYC), summing to 1.7 min.", "BoltzTraP2, band interpolation and Boltzmann transport, 2 runs (5 atoms, 4 bands): 7 s (130 irreducible k-points) and 7 s (331 irreducible k-points) on 4 vCPUs (AMD EPYC).", "Together these used 7.6 vCPU-minutes."]}}